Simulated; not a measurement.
{"formula": "Tl2Se3", "space_group": "C2/c", "property": "surface energy and band edges", "of": {"face": "(1 1 0)", "terminations": ["Se, with Tl at 0.49 Å beneath it as cut", "Tl, with Se at 0.41 Å beneath it as cut"]}, "method": {"name": "r²SCAN+rVV10 on a slab", "program": "dft"}, "notes": ["The slab's two sides differ, so its energy and stress are their means, and any pair of numbers is in the order of the terminations.", "The slab is bare and stoichiometric. A learned potential (PET-OMat) chose its cut and starting positions, from which r²SCAN+rVV10 relaxed it, with its middle held.", "The values leave out spin–orbit coupling.", "The remaining notes are on the crystal's structure and ground state.", "Without spin–orbit coupling, a narrow gap in r²SCAN+rVV10 of a compound of Sb, Te, Hg or Tl can be too wide as well as too narrow."], "caution": "Some of these results are doubtful; see the notes after them.", "values": {"mean_surface_energy_J_per_m2": null, "ionisation_energy_eV": null, "electron_affinity_eV": null}, "structure": {"cell": {"a": 12.503, "b": 6.338, "c": 7.442, "beta": 110.74}, "sites": [["Tl", "8f", 0.1104, 0.1724, 0.4719], ["Se", "4e", 0, 0.644, 0.25], ["Se", "8f", 0.1869, 0.3373, 0.0648]], "relaxed_in": "r²SCAN+rVV10", "starting_structure": "a calculated one from the Materials Project", "slab": {"atoms": 30, "thickness_A": 16.7, "surface_cell": {"a": 7.01, "b": 7.44, "gamma": 108.4}}}, "ground_state": {"method": "r²SCAN+rVV10", "program": "dft", "energy_above_hull_meV_per_atom": 36, "magnetic_order": "none"}, "notes_on_the_results": {"notes": ["More than 3.5 Å below the face, neighbouring atoms move 0.5 Å against each other as the slab relaxes, so it may no longer be a piece of this crystal. So its figures are unreliable, and none is given as a value.", "The cut breaks 16.2 Tl–Se (3.09 to 3.46 Å) and 2.0 Se–Se (2.66 Å) bonds per nm², besides 4.0 Tl–Tl (3.47 to 3.66 Å) contacts, for the two new faces together.", "The remaining notes are on the crystal's structure and ground state.", "Learned potentials relaxed some other structures of this formula and put them higher, and DFT didn't calculate them, so one may still be lower."], "on_the_method": {"known_error": "None applies, since it gives no value."}}, "run_times": {"this_property": ["The learned potential PET-OMat, first guess at the structure, which DFT may not use (10 atoms): 7 s on 4 vCPUs (AMD EPYC).", "The learned potential PET-OMat, screening and relaxations of candidate slabs, 3 runs (at most 128 atoms): from 81 s (1 face) to 7.9 min (14 faces) on 16 vCPUs (AMD EPYC), summing to 11 min.", "r²SCAN+rVV10 relaxation in a fixed cell, 10 runs (cell with vacuum): from 40 s (30 atoms, 12 k-points, 7 steps) to 2.8 min (60 atoms, 8 k-points, 9 steps) on 16 vCPUs (AMD EPYC), summing to 14 min.", "r²SCAN+rVV10 single point, 16 runs: from 10 s (30 atoms, 6 k-points, cell with vacuum) to 86 s (40 atoms, 64 k-points, cell with vacuum) on 16 vCPUs (AMD EPYC), summing to 9.9 min.", "r²SCAN+rVV10 single point, 3 runs (10 atoms): from 21 s (128 k-points) to 25 s (112 k-points) on 4 vCPUs (AMD EPYC), summing to 69 s.", "r²SCAN+rVV10 single point with band energies, 3 runs (cell with vacuum): from 51 s (30 atoms, 20 k-points, bands at 20 k-points) to 2.2 min (60 atoms, 15 k-points, bands at 14 k-points) on 16 vCPUs (AMD EPYC), summing to 4.7 min.", "r²SCAN+rVV10 single point with band energies, 2 runs (10 atoms, bands at 1 k-point): 10 s (60 k-points) and 11 s (75 k-points) on 4 vCPUs (AMD EPYC).", "HSE06 single point with band energies (10 atoms, 60 k-points, bands at 9 k-points): 28 s on 16 vCPUs (AMD EPYC).", "HSE06 single point, 3 runs (cell with vacuum): from 44 s (20 atoms, 9 k-points) to 4.7 min (40 atoms, 6 k-points) on 16 vCPUs (AMD EPYC), summing to 7.0 min.", "Together these used 12 vCPU-hours.", "These runs were for 5 cuts of its faces together."]}}